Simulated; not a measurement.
{"formula": "Cu2CdSnTeSe3", "space_group": "Cm", "property": "point defect", "of": {"defect": "interstitial H"}, "method": {"name": "HSE06 supercell at one k-point, with the atoms held where r²SCAN+rVV10 left them after a search in PBEsol, and corrected for its size", "program": "VASP 6.6.1, with our DFT code for the band gap and the permittivities, and pydefect 0.10.1 for the correction", "known_error": "Hydrogen's levels were 0.09 eV from measured ones on average in eight semiconductors; those tests had no host whose gap r²SCAN closes."}, "notes": ["A shallow level's depth isn't the hybrid's own, since the model takes its mass and permittivity from the study in r²SCAN.", "The remaining notes are on the crystal's structure and ground state.", "r²SCAN+rVV10 puts Cu's and Ag's filled d levels too high, so such a compound's gap is typically 0.6 to 1.1 eV too narrow, and can close."], "caution": "Some of these results are doubtful; see the notes after them.", "structure": {"cell": {"a": 8.385, "b": 8.365, "c": 7.141, "beta": 125.45}, "sites": [["Cu", "4b", 0, 0.237, 0], ["Cd", "2a", 0.4948, 0, 0.4763], ["Sn", "2a", 0.98, 0, 0.4839], ["Te", "2a", 0.383, 0, 0.777], ["Se", "2a", 0.8825, 0, 0.7668], ["Se", "4b", 0.352, 0.257, 0.2074]], "relaxed_in": "r²SCAN+rVV10", "starting_structure": "a calculated one from the Open Quantum Materials Database"}, "values": {"host_band_gap_eV": 0.6, "stable_charges": [1, 0], "transition_levels": [{"charges": "+1/0", "above_valence_band_eV": 0.6, "below_conduction_band_eV": 0.0, "kind": "shallow donor"}]}, "ground_state": {"method": "r²SCAN+rVV10", "program": "our DFT code", "energy_above_hull_meV_per_atom": 21, "magnetic_order": "none"}, "repeats": [{"of": "the study of a defect in HSE06", "report": ["Our DFT code repeated one HSE06 run for each charge that counts, on the structure that was picked from VASP's runs, with its own PAW files. Counting from the valence-band top, it has (+1/0) shallow, under 0.01 eV from the conduction-band bottom by a hydrogen-like model (shallow, under 0.01 eV from the conduction-band bottom by a hydrogen-like model). VASP's values are in brackets. Any hydrogen-like estimate comes from our DFT code's own mass. The gap, the step from the supercell's k-point to the true valence-band top and the permittivity weren't repeated. Our DFT code's orbitals weren't examined, so VASP's runs decide which states count. A shallow level is a hydrogen-like estimate, and the search for a deeper state wasn't repeated.", "VASP finds no acceptor level, and the states that our DFT code repeated give none."], "run_times": {"this_calculation": ["Our DFT code, HSE06 single point, 4 runs (1 k-point): from 69 s (49 atoms, charged cell) to 2.4 min (49 atoms, spin-polarised) on 16 vCPUs (AMD EPYC), summing to 6.1 min.", "pydefect, finite-size charge corrections, 2 runs: 2 s each on 4 vCPUs (AMD EPYC).", "Our DFT code, r²SCAN+rVV10 single point with band energies (8 atoms, 100 k-points, bands at 26 k-points): 22 s on 4 vCPUs (AMD EPYC).", "Together these used 99 vCPU-minutes."]}}], "notes_on_the_results": {"notes": ["Charges from +1 to −1 were calculated, in a supercell of 48 atoms whose images lie 11.0 Å apart. There, at one mean-value k-point, away from Γ, VASP relaxed 14 defect structures with PBEsol, and then, with r²SCAN+rVV10, the best at each charge that the defect held. A relaxation stops, often at its first step in the second functional, once it is predicted to gain under 4 meV more in the first or 8 meV in the second, and that gain is counted. One that runs out of steps may have up to 50 meV left. The size correction (after Kumagai and Oba) uses a static permittivity of 13.0 to 13.8 by axis, from our DFT code's perturbation theory with r²SCAN. That functional gives this crystal next to no gap, so the permittivity is a rough one, from a coarse k-mesh that avoids the points of high symmetry.", "VASP then ran HSE06 on three of the defect's structures and on the perfect cell, with the atoms held. Those are the states that were stable in r²SCAN or might become so, and the hybrid hasn't tested any other charge. The valence-band top is the perfect cell's highest level, moved by r²SCAN's step from its k-point to the true top, and the gap of 0.6 eV is HSE06's by our DFT code. Spin–orbit coupling is left out, and may narrow that gap by up to a few tenths of an eV.", "As the Fermi level rises through the gap, the defect's charge goes from +1 to 0. (+1/0) is shallow: no deeper state of its electron was found, and a hydrogen-like model with a calculated band mass of 0.079 free-electron masses binds it by under 0.01 eV. No negative state was found to be stable in the gap (though the crossing (+1/−1) lies only 0.06 eV inside the conduction band).", "Counting from the valence-band top, the study from r²SCAN+rVV10's energies, in the same gap, has (+1/−1) at 0.58 eV.", "At a charge of +1, it has 1 Se at 1.55 Å and 1 Cu at 1.88 Å.", "Only its likeliest places were calculated, so a lower one may have been missed. With so narrow a gap in r²SCAN the bands are far from parabolic, so the band mass is rough, and so is a shallow level's depth. Only the nearest neighbours are listed, so longer bonds may be left out.", "In r²SCAN+rVV10 the crystal's bands meet or nearly do, so its step to the valence-band top is rough."]}, "run_times": {"this_property": ["Our DFT code, r²SCAN single point (8 atoms, 48 k-points): 13 s on 4 vCPUs (AMD EPYC).", "Our DFT code, r²SCAN single point (8 atoms, 420 k-points): 29 s on 16 vCPUs (AMD EPYC).", "Our DFT code, r²SCAN single point with band energies (8 atoms, 245 k-points, bands at 334 k-points): 28 s on 16 vCPUs (AMD EPYC).", "Our DFT code, r²SCAN single point with band energies, 3 runs (8 atoms): from 28 s (100 k-points, bands at 4 k-points) to 79 s (245 k-points, bands at 5 k-points) on 4 vCPUs, summing to 2.7 min.", "Our DFT code, HSE06 single point with band energies, 2 runs (8 atoms, 75 k-points): 2.2 min (bands at 3 k-points) and 2.6 min (bands at 5 k-points) on 16 vCPUs (AMD EPYC).", "Our DFT code, HSE06 single point (8 atoms, 75 k-points): 1.7 min on 16 vCPUs (AMD EPYC).", "Our DFT code, r²SCAN DFPT permittivity and Born charges with their ground state (8 atoms, 45 k-points): 8.8 min on 4 vCPUs (Intel Xeon 6975P-C).", "Our DFT code, r²SCAN DFPT Γ-point phonons with their ground state (8 atoms, 45 k-points): 36 min on 4 vCPUs (AMD EPYC 9R45).", "pydefect, finite-size charge corrections, 19 runs: 2 to 4 s each on 4 vCPUs, summing to 46 s.", "Its runs, timed or not, include those on the perfect crystal, and the semilocal search for the defect's structures."]}}